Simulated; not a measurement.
{"formula": "CsCuF4", "space_group": "I4/mcm", "property": "electric field gradients and quadrupole couplings", "method": {"name": "r²SCAN", "program": "dft", "known_error": "In our tests on 74 crystals, 83 quadrupole couplings of various elements lay typically 10% from the measured ones, and within 25% four times in five, though small ones can be far off."}, "notes": ["The gradients are for atoms at rest. Vzz is the tensor's principal value of largest size. A coupling is the size of eQVzz/h, for the isotope's tabulated quadrupole moment Q (Stone, IAEA, INDC(NDS)-0833, 2021).", "The remaining notes are on the crystal's structure and ground state.", "A real form can lie above another if it is made at high pressure or temperature. DFT can also misrank two forms, as r²SCAN puts rutile above anatase, and hcp Co above bcc.", "In our tests on oxides and fluorides of Cu or Ag that is beyond divalent, the gap in r²SCAN was typically 45 to 65% narrower than HSE06's, which may itself be too wide."], "structure": {"cell": {"a": 6.203, "c": 12.261}, "sites": [["Cs", "4a", 0, 0, 0.25], ["Cu", "4d", 0, 0.5, 0], ["F", "16l", 0.1415, 0.6415, 0.1005]], "relaxed_in": "r²SCAN", "starting_structure": "a calculated one from the Materials Project"}, "values": {"sites": {"Cs": {"Vzz_1e21_V_per_m2": -5.55, "asymmetry": 0.0, "isotope": "133Cs", "quadrupole_coupling_size_MHz": 0.46, "highest_NQR_line_MHz": 0.099}, "Cu": {"Vzz_1e21_V_per_m2": -21.3, "asymmetry": 0.01, "Vzz_axis": "at right angles to c", "isotope": "63Cu", "quadrupole_coupling_size_MHz": 113, "highest_NQR_line_MHz": 56.6}, "F": {"Vzz_1e21_V_per_m2": 21.2, "asymmetry": 0.14}}}, "ground_state": {"method": "r²SCAN", "program": "dft", "energy_above_hull_meV_per_atom": 62, "magnetic_order": "none"}, "notes_on_the_results": {"notes": ["Among the atoms of Cu, Vzz lies along 2 different directions.", "By Löwdin's projections, Cu's d orbitals hold 8.96 electrons, and dxy + dx²−y² − (dxz + dyz)/2 − dz² is −0.89, with z along the axis of Vzz. These counts move charge from anions to cations, so they compare only between sites with like neighbours, and to about 0.03 electron. A positive imbalance makes Vzz more positive, but uneven p orbitals, which aren't counted, often outweigh it.", "The remaining notes are on the crystal's structure and ground state.", "The crystal lies 62 meV per atom above another structure of this formula, one from our own calculations in space group P4/mmm."]}, "run_times": {"this_property": ["r²SCAN single point with electric field gradients (12 atoms, 200 k-points): 10 s on 4 vCPUs (AMD EPYC).", "r²SCAN single point (12 atoms, 200 k-points): 10 s on 4 vCPUs (AMD EPYC).", "Together these used 80 vCPU-seconds."]}}